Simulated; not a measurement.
{"property": "XPS core-level shifts at a defect", "host": "silicon", "formula": "Si", "space_group": "Fd-3m", "defect": "Tc on a site of Si", "symbol": "Tc_Si(-1)", "charge": -1, "series": ["Core-level shifts of the host's atoms around a guest on a site of Si in silicon"], "method": "Every value is calculated by DFT, and not measured, in the plane-wave PAW program VASP 6.6.1. The cell has 216 sites, on a lattice from r²SCAN in our DFT code, with one mean-value k-point, a cutoff of 320 eV and the PAW files Si_GW and Tc_pv. The start is the lowest state of this charge in an earlier search of many sites, shapes and spins, in r²SCAN and HSE06. Its relaxation is in the meta-GGA r²SCAN, as a closed shell. That state's bonds, charges and core levels are used to choose at most three atoms, within 5.5 Å of the defect. On that structure, r²SCAN, the screened hybrid HSE06 and the GGA PBEsol give each one's binding energy as the difference of two total energies (ΔSCF), without and with a whole core hole. Its electron leaves the cell, the valence electrons relax, and the atoms and the other core electrons are held. The hole has no spin, and there is no spin–orbit coupling. Such an energy holds a constant of the PAW file, so only its shift is given, from a reference in the same supercell. Our own code aligns each cell with the perfect one by its far atoms' core levels, and takes out the potential of a charged defect's images, as Kumagai and Oba's point charges (Phys. Rev. B 89, 195205) in the crystal's calculated static permittivity. The warm-ups start from neutral atoms' density, which in a charged cell draws a harmless warning from VASP's mixer (BRMIX).", "definitions": "A positive shift is to a higher binding energy. It's that between two peaks of one sample, with one Fermi level, in the limit of few defects. A defect that moves the Fermi level also moves all the peaks together, which isn't counted. A charged defect's own potential is counted, with no screening by free carriers or by a nearby defect of the other sign. The initial-state part is from the Kohn–Sham core level in the ground state, and the screening part is the rest, which is negative where the electrons screen the hole better than at the reference. The final state is the one that an SCF with a closed shell reached, and there are no satellites, widths or intensities. Few atoms lie beside a dilute defect, so a shift doesn't show that its peak could be seen. A small v is a vacancy.", "lab_check": "This method missed its lab check, whose mark was a mean miss of 25%. On 36 shifts of a host's atom with one or two known bonds changed, r²SCAN's mean miss was 0.63 eV, or 56% of the measured shifts' mean size (59% in HSE06 and 52% in PBEsol). Of the 34 that were measured at 0.3 eV or more, it gave 33 the right sign and 1 almost no shift, but it gave the smaller shift of Si–H in silicon the wrong sign. All are lines of O, C, Si, Ge or As, so no metal's line was checked, and none was measured at a lone defect in a bulk crystal. They are of the same bond at a surface, at an interface or in a film, where its strain, screening and charge differ. Our shift was too large in 13 of the 14 where our defect was charged (mostly O–H), and too small in 15 of the 22 where it was neutral. On 6 shifts between two forms of a guest, mostly in heavily doped or implanted samples, r²SCAN's mean miss was 2.55 eV (89%), with every sign right. Most of that miss is from two shifts in SiO₂ between forms of opposite charge, which it made about 2.5 times too large.", "known_error": "In our tests in r²SCAN, a cell about twice as large moved 35 shifts at 16 charged defects by a mean 0.02 eV (1.5% of their mean size) and at most 0.08, and 12 shifts at 6 neutral ones by a mean 0.04 eV (6%) and at most 0.15, at a deep defect in silicon. A cutoff of 600 eV with harder PAW files for the light elements moved 20 shifts by a mean 0.01 eV (0.7%). Like atoms' core levels in the perfect cells differ by up to 0.04 eV, and mostly by under 0.01, so a shift of under 0.1 eV means little. Searching 47 defects again, with three times the random moves, found a state that was over 0.1 eV lower at 5 of their 154 stable charges (3%), all in oxides.", "notes": ["Tc's own line isn't given, as this defect is the reference for Tc's other forms in this crystal.", "With one k-point, atoms that should be alike beside a deep defect in silicon can differ in their places and shifts, and the most shifted of them is the one given. ", "In our tests on a few gas molecules, the frozen core of this PAW file for Si made Si 2p shifts about 10% larger than all-electron ΔSCF's in PySCF with bonds to F or Cl, and about 20% with bonds to O."], "lines": [{"line": "Si 2p", "atom": "Si5", "which": "the Si whose bonds the defect changes most, or one of several such, which is on or near a site of its own, 2.3 Å from the nearest part of the defect", "neighbours_in_r²SCAN": "1 Tc at 2.33 Å and 3 Si at 2.36 Å", "against": "the line of Si in the perfect crystal", "shift_eV": {"r²SCAN": -0.85, "HSE06": -0.88, "PBEsol": -0.77}, "agreement_between_methods": "The three methods agree on the sign. They span 0.11 eV, or 13% of their mean size.", "parts_in_r²SCAN_eV": {"initial_state": -0.82, "screening": -0.03}, "alignment_and_images_included_in_r²SCAN_eV": -0.21, "reference_sites_in_r²SCAN": [{"neighbours": "4 Si at 2.36 Å"}]}], "structure_in_r²SCAN": {"shape": "One Tc lies on a 4-fold site of Si, with 4 Si at 2.33 Å.", "largest_force_eV_per_Å": 0.02, "nearest_and_most_shifted_atoms": {"columns": "atom, x, y and z (Å from the defect's middle), and initial-state shift (eV; Si 2p) from its own site in the perfect crystal, or for one of the defect's own atoms from its reference", "rows": ["Tc1 0.000 0.000 0.000 –", "Si2 1.348 -1.343 -1.347 -0.80", "Si3 -1.343 1.347 -1.347 -0.80", "Si4 1.348 1.347 1.344 -0.80", "Si5 -1.347 -1.347 1.347 -0.82", "Si6 -2.718 2.720 -0.003 -0.33", "Si7 -2.718 0.004 -2.720 -0.33", "Si8 0.004 -2.718 -2.720 -0.33", "Si9 0.004 2.720 2.718 -0.33", "Si10 2.721 -2.718 -0.003 -0.33", "Si11 2.721 0.004 2.719 -0.33", "Si12 -0.004 -2.720 2.720 -0.35", "Si13 -2.720 -2.720 0.005 -0.35", "Si14 -2.720 -0.005 2.720 -0.35", "Si15 -0.004 2.722 -2.722 -0.34", "Si16 2.722 -0.004 -2.722 -0.34"]}, "primitive_cell_Å": ["0.0000 2.7221 -2.7221", "-2.7221 -2.7221 0.0000", "0.0000 2.7221 2.7221"], "supercell_matrix": [[-3, -6, -3], [-3, 0, 3], [-3, 0, -3]], "nearest_image_Å": 16.3}, "run_times": ["r²SCAN relaxation in VASP, with core levels and a triplet's single point (216 atoms): 957 s on 16 vCPUs (AMD EPYC).", "r²SCAN relaxation of the perfect cell in VASP, with core levels and Bader charges (216 atoms): 466 s on 16 vCPUs (AMD EPYC).", "r²SCAN single point in VASP, and its Bader charges in critic2 (216 atoms): 447 s on 16 vCPUs (Intel Xeon).", "r²SCAN single points without a core hole and with each, in VASP, from a semilocal warm-up, 2 runs (216 atoms): 488 to 679 s each on 16 vCPUs (AMD EPYC, Intel Xeon).", "HSE06 single point without a core hole, in VASP, from a semilocal warm-up, 2 runs (216 atoms): 1,251 to 1,460 s each on 16 vCPUs (AMD EPYC).", "HSE06 single point with a core hole, in VASP, from a semilocal warm-up, 2 runs (216 atoms): 870 to 1,285 s each on 16 vCPUs (AMD EPYC).", "PBEsol single points without a core hole and with each, in VASP, from a semilocal warm-up, 2 runs (216 atoms): 263 to 297 s each on 16 vCPUs (AMD EPYC).", "PBEsol single point without a core hole, in VASP, from a semilocal warm-up (216 atoms): 156 s on 16 vCPUs (AMD EPYC)."]}